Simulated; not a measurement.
{"formula": "ZnPdPt2O6", "space_group": "Cmmm", "property": "refractive index and optical absorption", "method": {"name": "r²SCAN by independent particles, moved to HSE06's gap, without excitons, local fields, phonons or spin–orbit coupling", "program": "dft", "known_error": "In our tests on 54 crystals with direct gaps over 1.2 eV, it missed the refractive index measured below the gap by 3% on average, while Abbe numbers were about a quarter too high, and absorption near the edge was often only half the measured."}, "notes": ["The onsets share the error of HSE06's gap. We have no test on such crystals, and in our tests on nine compounds of Pd, Pt or Ir without moments, none an oxide, fluoride or chloride, HSE06 missed the measured gap by 0.3 eV on average, either way.", "Coordinates of k are in the reciprocal axes of the conventional cell.", "The remaining notes are on the crystal's structure and ground state.", "The gap of an oxide of Zn, Cd, In or tetravalent Sn in r²SCAN is often half the real one."], "caution": "Some of these results are doubtful; see the notes after them.", "structure": {"cell": {"a": 7.097, "b": 9.95, "c": 3.156}, "sites": [["Zn", "2a", 0, 0, 0], ["Pd", "2b", 0.5, 0, 0], ["Pt", "4f", 0.25, 0.25, 0.5], ["O", "4j", 0, 0.1494, 0.5], ["O", "8p", 0.2108, 0.3719, 0]], "relaxed_in": "r²SCAN", "starting_structure": "a calculated one, made by putting other elements into a structure from the Materials Project or the Crystallography Open Database and relaxing it with the learned potential PET-OMat"}, "values": {"refractive_index_at_long_wavelengths": 2.77, "electronic_permittivity": 7.66, "refractive_index_at_589_nm": 3.02, "refractive_index_at_589_nm_by_polarisation": {"along a": 2.91, "along b": 2.97, "along c": 3.17}, "birefringence_at_long_wavelengths": 0.112, "birefringence_at_589_nm": 0.256, "abbe_number": null, "onset_of_direct_absorption_at_1_per_μm_eV": 2.42, "onset_above_band_gap_eV": 0.24, "onset_of_direct_absorption_at_10_per_μm_eV": 2.79, "direct_absorption_at_589_nm_per_μm": 0, "efficiency_of_an_ideal_solar_cell_0.5_μm_thick_by_direct_absorption_percent": 12.7}, "ground_state": {"method": "r²SCAN", "program": "dft", "energy_above_hull_meV_per_atom": 0, "magnetic_order": "none"}, "notes_on_the_results": {"notes": ["Every transition is moved up by 1.16 eV, which makes the least direct gap 2.18 eV, as in HSE06. That is also its band gap.", "The transition across r²SCAN's least direct gap, at a point near k = (0, 0.67, 0.5), is forbidden or nearly so: its Kane energy 2|p|²/m is under 0.01 eV. No transition at that point up to 3.0 eV higher has a mean Kane energy of 1 eV.", "Some polarisation reaches 1 per μm at 2.36 eV, and at 3.32 eV all of them do, a spread of 0.96 eV. By axis, it is first reached at 3.32 eV along a, 2.79 eV along b and 2.36 eV along c.", "Up to 9 eV, the mean ε₂, smoothed, has peaks of 2.2 at 2.9 eV, 10 at 4.5 eV and 10 at 5.1 eV.", "The mean index rises by 0.2709 from 656 to 486 nm, for an Abbe number of 7.4, which doesn't count, since the crystal absorbs at or near those wavelengths.", "Sunlight (AM1.5G) offers 11.0 mA/cm² above the band gap of 2.18 eV, of which a film 500 nm thick on a mirror, with no reflection at its front, absorbs 7.4. With only the radiative loss of a perfect absorber with that gap, a film's efficiency would be 12.7%. That is as uncertain as the absorption near the edge.", "The shift exceeds the gap that it corrects, so the strength of the absorption near the edge is uncertain. If p, d or f levels of Pt form a band edge, spin–orbit coupling mixes them, which can brighten a weak or forbidden transition, though not one that parity forbids, and can shrink the spread between polarisations."]}, "run_times": {"this_property": ["HSE06 single point with band energies (10 atoms, 150 k-points, bands at 5 k-points): 16 s on 16 vCPUs (AMD EPYC).", "r²SCAN single point with independent-particle optics, 2 runs (10 atoms, 144 k-points): 11 s (1 k-point for the optics, 28 empty bands) and 2.7 min (42 empty bands) on 4 vCPUs (AMD EPYC).", "Together these used 16 vCPU-minutes."]}}